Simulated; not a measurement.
{"formula": "Li3NbO4", "space_group": "P2/c", "property": "point defect", "of": {"defect": "interstitial H"}, "method": {"name": "DD-RSH-CAM supercell at one k-point, with the atoms held where r²SCAN left them after a search in PBEsol, and corrected for its size", "program": "VASP 6.6.1, with our DFT code for the band gap and the permittivities, and pydefect 0.10.1 for the correction", "known_error": "Hydrogen's levels were 0.13 eV from measured ones on average in eight semiconductors, though in wide gaps it came out deep where a shallow state is also seen."}, "notes": ["Charges from +1 to −1 were calculated, in a supercell of 96 atoms whose images lie 9.8 Å apart. There, at one mean-value k-point, away from Γ, VASP relaxed twelve defect structures with PBEsol, and then, with r²SCAN, the best at each charge that the defect held. A relaxation stops, often at its first step in the second functional, once it is predicted to gain under 4 meV more in the first or 8 meV in the second, and that gain is counted. One that runs out of steps may have up to 50 meV left. The size correction (after Kumagai and Oba) uses a static permittivity of 15 to 29 by axis.", "VASP then ran DD-RSH-CAM on three of the defect's structures and on the perfect cell, with the atoms held. Those are the states that were stable in r²SCAN or might become so, and the hybrid hasn't tested any other charge. The valence-band top is the perfect cell's highest level, moved by r²SCAN's step from its k-point to the true top, and the gap of 7.0 eV is DD-RSH-CAM's by our DFT code. DD-RSH-CAM's share of exact exchange falls from 100% at short range to 26% at long range, which is the inverse of the crystal's electronic permittivity, and is half way between at 0.3 Å. Where a band edge is made of d levels whose shell isn't full, DD-RSH-CAM's gap can be far too wide: by 1 to 3 eV in the monoxides from MnO to NiO (Liu et al., 2020, J. Phys.: Condens. Matter 32, 015502). In our tests it is 0.7 eV too wide in TiO₂, whose shell is empty, and in LiCoO₂, whose cobalt has no moment, it is 6.5 eV where HSE06 gives 4.2.", "Only its likeliest places were calculated, so a lower one may have been missed. Only the nearest neighbours are listed, so longer bonds may be left out.", "The remaining notes are on the crystal's structure and ground state.", "In a wide-gap oxide of Ti, V, Nb, Ta, Mo or W, the gap in r²SCAN is typically 0 to 15% below the measured edge of absorption, by our tests."], "structure": {"cell": {"a": 5.11, "b": 6.009, "c": 5.109, "beta": 108.78}, "sites": [["Li", "2e", 0, 0.0884, 0.25], ["Li", "2e", 0, 0.6283, 0.25], ["Li", "2f", 0.5, 0.8713, 0.25], ["Nb", "2f", 0.5, 0.3416, 0.25], ["O", "4g", 0.257, 0.136, 0.0172], ["O", "4g", 0.2749, 0.3901, 0.4976]], "relaxed_in": "r²SCAN", "starting_structure": "a calculated one from the Open Quantum Materials Database"}, "values": {"host_band_gap_eV": 7.04, "stable_charges": [1, -1], "further_charges_may_be_stable": true, "transition_levels": [{"charges": "+1/-1", "above_valence_band_eV": 5.73, "below_conduction_band_eV": 1.31}]}, "ground_state": {"method": "r²SCAN", "program": "our DFT code", "energy_above_hull_meV_per_atom": 6, "magnetic_order": "none"}, "notes_on_the_results": {"notes": ["As the Fermi level rises through the gap, the defect's charge goes from +1 to −1. (+1/−1) lies 5.73 eV above the valence-band top and 1.31 eV below the conduction-band bottom. It takes more than one electron at once, but there the charge 0 lies 0.00 eV higher, so near that a negative U isn't shown.", "Counting from the valence-band top, the study from r²SCAN's energies, in HSE06's gap of 5.5 eV, has (+1/−1) at 4.59 eV. That puts (+1/−1) 0.89 eV below HSE06's conduction-band bottom.", "At a charge of +1, it has 1 O at 0.98 Å. At a charge of −1, it has 1 Nb at 1.73 Å, 3 Li at 1.89 to 1.98 Å and 3 O at 1.98 to 2.09 Å.", "The remaining notes are on the crystal's structure and ground state.", "The crystal lies 6 meV per atom above another structure of this formula, a measured one (COD 2009724) in space group I-43m."]}, "run_times": {"this_property": ["Our DFT code, r²SCAN DFPT permittivity and Born charges with their ground state (16 atoms, 60 k-points, further k-points of its own for the field's response): 8 s on 16 vCPUs (AMD EPYC).", "Our DFT code, RPA@r²SCAN dielectric matrix at one q-point with its ground state (16 atoms, 4 k-points, 1,333 empty bands, 150 eV screening cutoff): 22 s on 16 vCPUs (Intel Xeon).", "Our DFT code, DD-RSH-CAM single point (16 atoms, 45 k-points): 35 s on 16 vCPUs (Intel Xeon).", "Our DFT code, DD-RSH-CAM's screened stand-in single point with band energies (16 atoms, 45 k-points, bands at 6 k-points): 62 s on 16 vCPUs (Intel Xeon).", "Our DFT code, r²SCAN single point (16 atoms, 60 k-points): 5 s on 4 vCPUs (Intel Xeon).", "Our DFT code, HSE06 single point with band energies (16 atoms, 45 k-points, bands at 6 k-points): 29 s on 16 vCPUs (AMD EPYC).", "Our DFT code, r²SCAN single point with band energies (16 atoms, 144 k-points, bands at 4 k-points): 9 s on 4 vCPUs (Intel Xeon).", "Our DFT code, r²SCAN DFPT Γ-point phonons, permittivity and Born charges with their ground state (16 atoms, 60 k-points, further k-points of its own for the field's response): 24 s on 16 vCPUs (AMD EPYC).", "pydefect, finite-size charge corrections, 14 runs: 2 to 4 s each on 4 vCPUs, summing to 41 s.", "Its runs, timed or not, include those on the perfect crystal, and the semilocal search for the defect's structures."]}}